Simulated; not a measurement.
{"formula": "TiPd", "space_group": "Pmma", "property": "core-level shift in X-ray photoemission", "of": {"line": "Ti 2p", "reference": "titanium, in space group 194"}, "method": {"name": "r²SCAN without spin–orbit coupling, with a core electron lifted to the Fermi level on one atom in a supercell of 48 atoms, and the valence electrons relaxed (ΔSCF), with collinear spins in the supercells of both the crystal and the reference. Our own script subtracts the reference crystal's result", "program": "VASP 6.6.1", "known_error": "Our only tests on magnets were ten lines of Fe, Co, Ni, NiO, Co₃Sn₂S₂, CuBi₂O₄ and VN (to which r²SCAN gives moments), of which divalent Cu's lay 1.5 eV below the measured one, and the others from 0.7 below to 0.4 above, while in ionic oxides without moments most lines were about 1 eV too high. Those tests allowed no spin in the references, or in crystals without moments."}, "notes": ["A positive shift is a higher binding energy than the reference's. The initial-state part is from the level's depth in the ground state, and the screening part is positive where the hole is screened less well than in the reference. Satellites, vibrations and surfaces are left out.", "The reference was calculated at its measured structure.", "The remaining notes are on the crystal's structure and ground state.", "A real form can lie above another if it is made at high pressure or temperature. DFT can also misrank two forms, as r²SCAN puts rutile above anatase, and hcp Co above bcc.", "r²SCAN can give a metal moments that are too large, or that the real one lacks, and can choose the wrong order."], "caution": "Some of these results are doubtful; see the notes after them.", "values": {"binding_energy_from_the_fermi_level_eV": 453.78, "binding_energy_shift_eV": -0.02, "initial_state_part_eV": 0.23, "screening_part_eV": -0.25, "counted_from": "the Fermi level", "reference_counted_from": "the Fermi level"}, "structure": {"cell": {"a": 4.504, "b": 2.84, "c": 4.856}, "sites": [["Ti", "2e", 0.25, 0, 0.1931], ["Pd", "2f", 0.25, 0.5, 0.6824]], "relaxed_in": "r²SCAN", "starting_structure": "a calculated one from the Materials Project"}, "ground_state": {"method": "r²SCAN", "program": "our DFT code", "energy_above_hull_meV_per_atom": 6, "magnetic_order": "antiferromagnetic", "kind_of_order_is_decided_in_this_method": false}, "notes_on_the_results": {"notes": ["The spins were started in the crystal's antiferromagnetic order. The calculated moment on Ti, if it is real, would split the line into a multiplet. That is left out, since the level is averaged over both spins, so a spectrum's tallest peak may lie elsewhere. The hole changes its atom's valence moment from 0.7 to 2.3 μB. A real line then has satellites, and this is the energy of its best screened part.", "In the reference, the hole changes its atom's moment from 0.0 to 2.2 μB, which is part of the screening there.", "The level's depth is from the crystal's own cell, and the screening part from two runs of the supercell with the same settings, with the hole and without. There the hole's atom is a species of its own, and the others may have softer PAW files. In the reference, the hole's atom was started with 2 μB, which lasts only with the hole, and the energy with the hole was minimised directly, since mixing can lose that moment. A first run of the crystal's hole, continued from the ground state, left its atom with under 1 μB, so a second was made in the same way as the reference's. That one is 0.46 eV lower, and is the one taken. The times include both. A moment can lower a hole's energy by tenths of an eV, so this shift shouldn't be set beside one that was calculated without spin. No other start or filling of the orbitals was tried. With the hole, the reference's other atoms take moments of up to 0.4 μB, so its energy may depend somewhat on the supercell's size.", "The remaining notes are on the crystal's structure and ground state.", "The crystal lies 6 meV per atom above another structure of this formula, one built by analogy in space group P31m.", "The magnetic order is undecided, since the lowest states are too close to rank with confidence."]}, "run_times": {"this_property": ["VASP, r²SCAN ground state with its core levels, 2 runs: 37 s (2 atoms, 6,776 k-points) and 14 min (8 atoms, 720 k-points, spin-polarised) on 16 vCPUs (AMD EPYC).", "VASP, r²SCAN ΔSCF core-level binding energy from a ground state and a core-hole run, 3 runs (spin-polarised): from 47 min (36 atoms, 4×4×4 k-mesh) to 81 min (48 atoms, 36 k-points) on 16 vCPUs (AMD EPYC), summing to 3.1 h.", "Together these used 53 vCPU-hours.", "Its runs, timed or not, include those on its reference."]}}